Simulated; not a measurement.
{"material": "amorphous Ta₂O₅", "defect": "interstitial N", "method": "These results are calculated by density functional theory, in the hybrid HSE06 unless a key names another functional. The film is modelled by 6 periodic cells, with no surface, which were chosen from 8 for a low energy and a wide gap. First the learned potential PET-MAD-S 1.6 quenched them from the melt at about 70 K/ps, with springs to keep hot anions from pairing. r²SCAN then aged each by keeping whichever of over 100 local disturbances lowered it, and r²SCAN+rVV10 relaxed it to zero stress. Plain r²SCAN then relaxed its atoms once more. Each site is a random hollow of a cell. The film only relaxes about the defect, and isn't melted or annealed with it, so an impurity that was there during growth may be bonded otherwise. The search can move the defect by a bond or more, and to another place at each charge. Our plane-wave PAW DFT code relaxed each charge at fixed volume and spin, first in r²SCAN (500 eV) from distorted starts and from the neighbouring charges' structures, and then in HSE06 (450 eV) from the best of those, at Γ. Spin–orbit coupling and zero-point motion are left out. Charged cells have Kumagai and Oba's correction, and vertical levels that of Gake et al., both in our own code, with the film's dielectric constants from perturbation theory in r²SCAN, at Γ in one to three of its cells.", "known_error": "In our tests, mostly on vacancies, H and main-group guests in oxides and nitrides, a site's thermodynamic level in HSE06 moved by 0.05 eV in VASP at the same structures (root mean square), by 0.2 in a cell four times as large, and by 0.2 with 60% more starts, which moved a mean of six sites by 0.1. Most hardly moved, and a few by 1 eV or more. Those starts moved HSE06's vertical levels by 0.4 eV, and formation energies in both HSE06 and r²SCAN by 0.2, apart from two sites in Si₃N₄. Where we compared them, HSE06's gaps of such cells lay from about 1.5 eV under measured ones (SiO₂ and AlN) to about 1 over (Nb₂O₅), so whether a level near an edge is in a real film's gap isn't settled.", "check_against_measurements": "In HSE06, eleven vertical levels in amorphous oxides were 0.9 eV from measured absorption, photoemission and detrapping energies (root mean square), which misses our bar of 0.6, though an absorption also has the attraction that these leave out. The error in a change was 1.2 eV, against 2.1 for predicting none. HSE06's thermodynamic levels in two silicate glasses failed against redox potentials in melts: under 80% of pairs were in order, and changes were worse than predicting none. A melt compensates each charge and these cells don't, and the errors follow the defect's charge, by about 1 eV for each unit.", "definitions": "A level is the Fermi level at which two relaxed charges are equal in energy, whatever barrier lies between them. A vertical level keeps the atoms of its first charge, and has no attraction between electron and hole. Each method's edges are its own highest filled and lowest empty levels of the same cell with nothing added. They can be tail states, and they and the film's own traps can lie on the miscoordinated atoms that a fast quench leaves. U is the level at which a charge gains an electron less that at which it loses one. It is given only at sites where every carrier is on or beside the defect, so its mean needn't be the difference of the mean levels. A carrier counts as spread if under about half of it lies in a sphere of 15 atoms' volume. So small a cell can't hold a shallow, hydrogen-like state. A state with no unpaired electron is spin-restricted. Each method has its own state of each charge, which is the lowest that it found, except that one with a spread carrier has to be 0.7 eV lower to count, and one with a carrier trapped elsewhere 0.5 eV. Charges that weren't tried can be lower, as the film itself can trap further carriers. A bond is any contact within 0.45 Å of the covalent radii's sum that no third atom bridges at over 80°. Formation energies have the Fermi level at the method's own valence edge, and exchange atoms with N₂ molecules. They leave out what the glass itself gained, where undoing the defect shows a gain. An atom's spin or share is that in its Voronoi cell.", "charges_tried": ["+1", "0", "−1", "−2", "−3"], "site": "5 of 6", "place_angstrom": [2.23, 0.91, 1.59], "the_host_cells_atoms_by_number_of_bonds_in_r2scan": {"O": {"2": 46, "3": 28, "4": 1}, "Ta": {"5": 4, "6": 22, "7": 4}}, "structure_before_relaxing_made_from_the_r2scan_host": {"lattice_angstrom": [[11.188, -0.169, 0.145], [-0.169, 11.082, -0.002], [0.145, -0.003, 11.201]], "positions_angstrom": {"O1": [6.1, 0.51, 3.44], "O2": [3.11, 2.19, 7.35], "O3": [4.38, 4.87, 0.02], "O4": [6.13, 5.09, 5.58], "O5": [0.82, 10.47, 2.0], "O6": [4.6, 9.61, 4.82], "O7": [9.09, 10.78, 1.97], "O8": [0.57, 0.98, 8.39], "O9": [0.73, 4.13, 7.54], "O10": [9.71, 7.68, 3.4], "O11": [3.5, 2.63, 1.59], "O12": [9.59, 8.35, 9.29], "O13": [4.01, 9.97, 1.25], "O14": [8.76, 10.92, 9.41], "O15": [4.6, 9.09, 10.07], "O16": [3.33, 5.51, 2.93], "O17": [3.1, 0.1, 9.02], "O18": [5.71, 1.5, 1.23], "O19": [4.59, 2.23, 10.13], "O20": [6.05, 4.83, 8.09], "O21": [6.39, 0.8, 9.21], "O22": [9.71, 0.14, 6.88], "O23": [9.81, 6.3, 5.38], "O24": [10.11, 3.0, 6.06], "O25": [3.86, 6.84, 5.2], "O26": [0.37, 4.98, 4.87], "O27": [10.15, 3.55, 3.37], "O28": [6.95, 10.17, 12.5], "O29": [2.79, 3.98, 9.33], "O30": [-0.03, 6.55, 7.56], "O31": [8.14, 2.35, 8.05], "O32": [9.14, 8.61, 0.85], "O33": [0.93, 9.66, 8.52], "O34": [7.57, 3.11, 5.21], "O35": [7.09, 9.66, 7.77], "O36": [0.01, 6.6, 10.35], "O37": [0.49, 1.55, 3.14], "O38": [0.89, 6.17, 2.88], "O39": [8.79, 1.08, 3.94], "O40": [1.52, 7.44, 5.15], "O41": [5.89, 5.18, 2.36], "O42": [2.36, 9.25, 3.44], "O43": [8.45, 7.59, 7.0], "O44": [1.82, 1.86, 10.88], "O45": [2.09, 7.64, 9.39], "O46": [1.74, 10.23, 5.74], "O47": [2.69, 7.3, 1.06], "O48": [7.92, 6.28, 9.79], "O49": [4.79, 10.83, 7.16], "O50": [7.19, 0.45, 6.14], "O51": [6.9, 3.79, 10.48], "O52": [0.43, 8.21, 1.3], "O53": [1.65, 4.66, 0.56], "O54": [2.71, 4.32, 5.5], "O55": [5.72, 6.98, 11.16], "O56": [10.16, 5.57, 1.59], "O57": [7.99, 1.14, 0.3], "O58": [3.09, 0.8, 3.71], "O59": [7.5, 2.82, 2.52], "O60": [0.53, 1.07, 5.44], "O61": [8.24, 5.35, 3.58], "O62": [7.25, 9.03, 10.39], "O63": [5.06, 3.07, 3.88], "O64": [3.33, 8.65, 7.23], "O65": [7.87, 9.23, 5.02], "O66": [10.68, -0.37, -0.19], "O67": [5.18, 7.85, 2.11], "O68": [5.91, 7.12, 8.54], "O69": [3.61, 5.64, 7.52], "O70": [5.64, 2.48, 7.24], "O71": [10.62, 9.77, 4.23], "O72": [2.04, 9.85, 10.88], "O73": [10.64, 8.9, 6.71], "O74": [8.71, 4.79, 7.34], "O75": [5.92, 7.94, 6.22], "Ta76": [8.67, 10.23, 11.2], "Ta77": [4.54, 1.67, 2.87], "Ta78": [6.48, 2.0, 10.72], "Ta79": [6.83, 4.14, 3.71], "Ta80": [2.9, 3.38, -0.1], "Ta81": [3.0, 8.69, 5.35], "Ta82": [2.57, 3.99, 7.44], "Ta83": [1.21, 0.3, 10.06], "Ta84": [7.77, 7.99, 8.67], "Ta85": [10.18, 5.46, 3.55], "Ta86": [0.65, 6.26, 0.85], "Ta87": [8.11, 0.46, 7.83], "Ta88": [3.06, 9.19, 9.05], "Ta89": [5.53, 8.94, 0.55], "Ta90": [11.35, 10.69, 7.07], "Ta91": [5.21, 6.3, 6.72], "Ta92": [6.24, 5.57, 9.9], "Ta93": [4.51, 6.12, 1.58], "Ta94": [7.18, 3.6, 6.96], "Ta95": [10.26, 9.18, 2.29], "Ta96": [4.57, 1.22, 8.19], "Ta97": [10.3, 2.02, 4.45], "Ta98": [7.61, 0.88, 2.38], "Ta99": [10.47, 4.8, 6.7], "Ta100": [0.14, 7.77, 8.89], "Ta101": [9.44, 8.26, 5.37], "Ta102": [1.36, 0.01, 3.9], "Ta103": [2.2, 5.79, 4.43], "Ta104": [6.16, 9.85, 5.91], "Ta105": [2.3, 9.15, 1.49], "N106": [2.23, 0.91, 1.59]}}, "gap_in_hse06_ev": 4.89, "gap_in_r2scan_ev": 3.77, "levels": [{"charges": "+1/0", "above_valence_edge_in_hse06_ev": 2.29, "below_conduction_edge_in_hse06_ev": 2.6, "above_valence_edge_in_r2scan_ev": 1.47}, {"charges": "0/−1", "above_valence_edge_in_hse06_ev": 2.97, "below_conduction_edge_in_hse06_ev": 1.91, "above_valence_edge_in_r2scan_ev": 2.07}, {"charges": "−1/−2", "above_valence_edge_in_hse06_ev": 3.31, "below_conduction_edge_in_hse06_ev": 1.58, "above_valence_edge_in_r2scan_ev": 2.44, "notes_on_hse06": ["Here neither charge is the lowest anywhere in the gap."]}, {"charges": "−2/−3", "above_valence_edge_in_hse06_ev": 2.52, "below_conduction_edge_in_hse06_ev": 2.37, "above_valence_edge_in_r2scan_ev": 1.86}, {"charges": "−1/−3", "above_valence_edge_in_hse06_ev": 2.92, "below_conduction_edge_in_hse06_ev": 1.97, "above_valence_edge_in_r2scan_ev": 2.15}, {"charges": "0/−3", "above_valence_edge_in_hse06_ev": 2.94, "below_conduction_edge_in_hse06_ev": 1.95, "above_valence_edge_in_r2scan_ev": 2.12}], "vertical_levels": [{"from_charge": "+1", "to_charge": "0", "above_valence_edge_in_hse06_ev": 3.76, "below_conduction_edge_in_hse06_ev": 1.13}, {"from_charge": "0", "to_charge": "+1", "above_valence_edge_in_hse06_ev": 0.37, "below_conduction_edge_in_hse06_ev": 4.51}, {"from_charge": "0", "to_charge": "−1", "above_valence_edge_in_hse06_ev": 4.48, "below_conduction_edge_in_hse06_ev": 0.41}, {"from_charge": "−1", "to_charge": "0", "above_valence_edge_in_hse06_ev": 1.57, "below_conduction_edge_in_hse06_ev": 3.32}, {"from_charge": "−2", "to_charge": "−1", "above_valence_edge_in_hse06_ev": 0.5, "below_conduction_edge_in_hse06_ev": 4.39}, {"from_charge": "−2", "to_charge": "−3", "above_valence_edge_in_hse06_ev": 4.06, "below_conduction_edge_in_hse06_ev": 0.83}, {"from_charge": "−3", "to_charge": "−2", "above_valence_edge_in_hse06_ev": 0.95, "below_conduction_edge_in_hse06_ev": 3.93}], "u_by_charge_in_hse06_ev": {"0": 0.68, "−1": 0.34, "−2": -0.79}, "states_in_hse06": [{"charge": "+1", "unpaired_electrons": 0, "carriers": "on or beside the defect", "lowest_of_the_charges_tried_at_fermi_levels": "below 2.29 eV", "formation_energy_in_hse06_ev": 1.3, "formation_energy_in_r2scan_ev": 1.94, "correction_included_in_hse06_ev": 0.14, "bonds_of_the_added_N": "O at 1.19, Ta at 2.19, Ta at 2.24 Å", "new_bonds_between_anions": ["O11–N106 at 1.19 Å"], "other_minima": [{"uncorrected_energy_over_this_in_hse06_ev": 0.1, "unpaired_electrons": 2}, {"uncorrected_energy_over_this_in_hse06_ev": 0.52, "unpaired_electrons": 0}, {"uncorrected_energy_over_this_in_hse06_ev": 0.58, "unpaired_electrons": 2}], "unpaired_electrons_tried_in_either_method": [0, 2], "starts": {"HSE06": 4, "r²SCAN": 27}, "largest_force_ev_per_angstrom": 0.035, "relaxed_positions_of_atoms_that_moved_over_0.15_angstrom": {"O1": [6.27, 0.34, 3.54], "O3": [4.14, 4.69, 0.33], "O11": [2.45, 3.12, 2.09], "O12": [9.58, 8.49, 9.23], "O36": [-0.19, 6.77, 10.35], "O47": [2.84, 7.36, 1.1], "O48": [8.09, 6.32, 9.72], "O53": [1.37, 4.75, 0.25], "O55": [5.68, 6.81, 11.11], "O56": [10.01, 5.57, 1.59], "O63": [5.06, 2.92, 3.87], "O67": [5.36, 7.8, 2.06], "Ta77": [4.7, 1.37, 3.08], "Ta80": [2.73, 3.46, -0.17], "Ta86": [0.45, 6.26, 0.8], "Ta92": [6.46, 5.6, 9.84], "N106": [3.35, 2.46, 1.67]}}, {"charge": "0", "unpaired_electrons": 1, "carriers": "on or beside the defect", "lowest_of_the_charges_tried_at_fermi_levels": "above 2.29 eV and below 2.94 eV", "formation_energy_in_hse06_ev": 3.6, "formation_energy_in_r2scan_ev": 3.41, "bonds_of_the_added_N": "O at 1.32, Ta at 2.12, Ta at 2.32 Å", "new_bonds_between_anions": ["O13–N106 at 1.32 Å"], "atoms_with_most_spin": [{"atom": "N106", "spin": 0.73}, {"atom": "O13", "spin": 0.19, "from_the_added_atom_angstrom": 1.3, "bonds": "N at 1.32, Ta at 2.06, Ta at 2.07 Å"}], "other_minima": [{"uncorrected_energy_over_this_in_hse06_ev": 0.06, "unpaired_electrons": 1}, {"uncorrected_energy_over_this_in_hse06_ev": 0.42, "unpaired_electrons": 1}], "unpaired_electrons_tried_in_either_method": [1, 3], "starts": {"HSE06": 4, "r²SCAN": 26}, "largest_force_ev_per_angstrom": 0.008, "relaxed_positions_of_atoms_that_moved_over_0.15_angstrom": {"O5": [0.67, 10.51, 2.09], "O13": [4.11, 9.86, 1.37], "O58": [3.02, 0.97, 3.92], "Ta89": [5.65, 8.86, 0.41], "Ta105": [2.17, 9.22, 1.51], "N106": [3.58, -0.14, 1.64]}}, {"charge": "−1", "unpaired_electrons": 0, "carriers": "on or beside the defect", "formation_energy_in_hse06_ev": 6.57, "formation_energy_in_r2scan_ev": 5.48, "correction_included_in_hse06_ev": -0.02, "bonds_of_the_added_N": "O at 1.41, Ta at 1.98, Ta at 2.12 Å", "new_bonds_between_anions": ["O13–N106 at 1.41 Å"], "unpaired_electrons_tried_in_either_method": [0, 2], "starts": {"HSE06": 3, "r²SCAN": 29}, "largest_force_ev_per_angstrom": 0.036, "relaxed_positions_of_atoms_that_moved_over_0.15_angstrom": {"O13": [4.11, 10.22, 0.66], "O15": [4.63, 8.89, 9.96], "O36": [0.04, 6.73, 10.46], "O41": [5.9, 5.4, 2.46], "O52": [0.51, 8.25, 1.47], "O55": [5.92, 6.93, 11.24], "O58": [3.03, 0.92, 3.96], "O63": [5.11, 3.01, 3.68], "O67": [4.91, 8.08, 1.96], "Ta77": [4.41, 1.47, 2.79], "Ta89": [5.62, 8.92, 0.38], "N106": [3.8, -0.34, 1.88]}}, {"charge": "−2", "unpaired_electrons": 1, "carriers": "on or beside the defect", "formation_energy_in_hse06_ev": 9.88, "formation_energy_in_r2scan_ev": 7.93, "correction_included_in_hse06_ev": 0.02, "bonds_of_the_added_N": "Ta at 2.12, Ta at 2.12, Ta at 2.38 Å", "atoms_with_most_spin": [{"atom": "N106", "spin": 0.85}], "other_minima": [{"uncorrected_energy_over_this_in_hse06_ev": 1.25, "unpaired_electrons": 1, "carriers": "some trapped elsewhere in the film"}], "unpaired_electrons_tried_in_either_method": [1], "starts": {"HSE06": 2, "r²SCAN": 22}, "largest_force_ev_per_angstrom": 0.025, "relaxed_positions_of_atoms_that_moved_over_0.15_angstrom": {"O3": [4.0, 4.67, 0.46], "O11": [3.29, 2.29, 1.53], "O12": [9.6, 8.53, 9.34], "O13": [5.17, 11.09, -0.42], "O15": [4.49, 8.68, 10.14], "O16": [3.33, 5.66, 3.02], "O17": [3.18, -0.03, 8.99], "O18": [5.79, 1.75, 1.31], "O21": [6.42, 1.05, 8.9], "O28": [7.06, 10.15, 12.63], "O29": [2.65, 4.02, 9.41], "O30": [-0.23, 6.5, 7.65], "O31": [8.2, 2.39, 7.82], "O34": [7.44, 3.1, 5.09], "O41": [5.84, 5.5, 2.53], "O43": [8.5, 7.74, 7.02], "O44": [1.71, 1.76, 10.81], "O45": [2.0, 7.51, 9.22], "O47": [2.5, 7.04, 0.91], "O48": [8.24, 6.34, 9.68], "O49": [4.77, 10.92, 6.98], "O53": [1.32, 4.46, 0.58], "O55": [5.87, 6.5, 11.23], "O56": [10.05, 5.69, 1.64], "O58": [3.11, 0.77, 3.93], "O63": [5.04, 3.02, 3.61], "O67": [4.42, 8.19, 1.68], "O68": [6.09, 7.1, 8.59], "O70": [5.51, 2.56, 7.09], "O74": [8.62, 4.81, 7.18], "Ta77": [4.45, 1.46, 2.76], "Ta78": [6.31, 1.88, 10.67], "Ta79": [6.71, 4.11, 3.6], "Ta80": [2.73, 3.32, -0.05], "Ta89": [5.39, 9.53, 0.44], "Ta92": [6.64, 5.53, 9.85], "Ta94": [7.09, 3.58, 6.83], "Ta105": [2.42, 8.98, 1.52], "N106": [4.07, -0.58, 1.59]}}, {"charge": "−3", "unpaired_electrons": 0, "lowest_of_the_charges_tried_at_fermi_levels": "above 2.94 eV", "formation_energy_in_hse06_ev": 12.41, "formation_energy_in_r2scan_ev": 9.78, "correction_included_in_hse06_ev": 0.23, "bonds_of_the_added_N": "Ta at 1.97, Ta at 2.00, Ta at 2.05 Å", "unpaired_electrons_tried_in_either_method": [0], "starts": {"HSE06": 1, "r²SCAN": 12}, "largest_force_ev_per_angstrom": 0.032, "relaxed_positions_of_atoms_that_moved_over_0.15_angstrom": {"O5": [0.73, 10.45, 2.39], "O8": [0.64, 0.92, 8.27], "O13": [4.08, 9.77, 0.93], "O15": [4.71, 8.99, 9.87], "O22": [9.7, 0.02, 6.96], "O30": [-0.12, 6.48, 7.66], "O36": [0.11, 6.79, 10.47], "O37": [0.55, 1.81, 3.12], "O40": [1.51, 7.36, 5.35], "O42": [2.66, 8.56, 3.36], "O46": [1.71, 10.26, 5.43], "O52": [0.54, 8.34, 1.47], "O56": [10.27, 5.68, 1.6], "O58": [3.07, 1.76, 4.37], "O63": [5.17, 3.12, 3.77], "O64": [3.21, 8.82, 7.21], "O65": [7.67, 9.08, 5.01], "O71": [10.13, 9.78, 4.31], "O75": [5.77, 7.98, 6.35], "Ta77": [4.35, 1.59, 2.88], "Ta79": [6.78, 4.08, 3.57], "Ta86": [0.84, 6.42, 0.93], "Ta95": [10.24, 9.24, 2.44], "Ta102": [1.73, 0.55, 3.9], "Ta105": [2.34, 9.39, 1.71], "N106": [3.16, 0.05, 2.59]}}]}